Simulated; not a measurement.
{"material": "amorphous Al₂SiO₅", "defect": "Cr in place of Al", "method": "These results are calculated by density functional theory, in the hybrid HSE06 unless a key names another functional. The film is modelled by 6 periodic cells, with no surface, which were chosen from 8 for a low energy, a wide gap and few dangling bonds. First the learned potential PET-MAD-S 1.6 quenched them from the melt at about 70 K/ps, with springs to keep hot anions from pairing. r²SCAN then aged each by keeping whichever of over 100 local disturbances lowered it, and r²SCAN+rVV10 relaxed it to zero stress. Plain r²SCAN then relaxed its atoms once more. Each site is a random Al atom of a cell. The film only relaxes about the defect, and isn't melted or annealed with it, so an impurity that was there during growth may be bonded otherwise. Our plane-wave PAW DFT code relaxed each charge at fixed volume and spin, first in r²SCAN (500 eV) from distorted starts and from the neighbouring charges' structures, and then in HSE06 (450 eV) from the best of those, at the k-point (¼, ¼, ¼), with Γ too for the band edges. Spin–orbit coupling and zero-point motion are left out. Charged cells have Kumagai and Oba's correction, and vertical levels that of Gake et al., both in our own code, with the film's dielectric constants from perturbation theory in r²SCAN, at Γ in one to three of its cells.", "known_error": "In our tests, mostly on vacancies, H and main-group guests in oxides and nitrides, a site's thermodynamic level in HSE06 moved by 0.05 eV in VASP at the same structures (root mean square), by 0.2 in a cell four times as large, and by 0.2 with 60% more starts, which moved a mean of six sites by 0.1. Most hardly moved, and a few by 1 eV or more. Those starts moved HSE06's vertical levels by 0.4 eV, and formation energies in both HSE06 and r²SCAN by 0.2, apart from two sites in Si₃N₄. Where we compared them, HSE06's gaps of such cells lay from about 1.5 eV under measured ones (SiO₂ and AlN) to about 1 over (Nb₂O₅), so whether a level near an edge is in a real film's gap isn't settled.", "check_against_measurements": "In HSE06, eleven vertical levels in amorphous oxides were 0.9 eV from measured absorption, photoemission and detrapping energies (root mean square), which misses our bar of 0.6, though an absorption also has the attraction that these leave out. The error in a change was 1.2 eV, against 2.1 for predicting none. HSE06's thermodynamic levels in two silicate glasses failed against redox potentials in melts: under 80% of pairs were in order, and changes were worse than predicting none. A melt compensates each charge and these cells don't, and the errors follow the defect's charge, by about 1 eV for each unit.", "warnings": ["Some of these results are doubtful; see the notes after them."], "definitions": "A level is the Fermi level at which two relaxed charges are equal in energy, whatever barrier lies between them. A vertical level keeps the atoms of its first charge, and has no attraction between electron and hole. Each method's edges are its own highest filled and lowest empty levels of the same cell with nothing added. They can be tail states, and they and the film's own traps can lie on the miscoordinated atoms that a fast quench leaves. U is the level at which a charge gains an electron less that at which it loses one. It is given only at sites where every carrier is on or beside the defect, and the spin on the Cr changes in both steps with no bond between anions made or broken, so its mean needn't be the difference of the mean levels. A carrier counts as spread if under about half of it lies in a sphere of 15 atoms' volume. So small a cell can't hold a shallow, hydrogen-like state. A state with no unpaired electron is spin-restricted. Each method has its own state of each charge, which is the lowest that it found, except that one with a spread carrier has to be 0.7 eV lower to count, and one with a carrier trapped elsewhere 0.5 eV. Charges that weren't tried can be lower, as the film itself can trap further carriers. A bond is any contact within 0.45 Å of the covalent radii's sum that no third atom bridges at over 80°. Formation energies have the Fermi level at the method's own valence edge, and exchange atoms with bcc Cr and fcc Al. They leave out what the glass itself gained, where undoing the defect shows a gain. If the Cr held all the change, its formal valence would be the charge plus 3. An atom's spin or share is that in its Voronoi cell.", "charges_tried": ["+2", "+1", "0", "−1"], "charges_left_out_as_too_large_for_the_cell": ["+3"], "site": "4 of 6", "place_angstrom": [1.18, 3.18, 8.48], "bonds_of_the_Al_that_was_there_in_r2scan": "O at 1.72, O at 1.74, O at 1.79, O at 1.81 Å", "the_host_cells_atoms_by_number_of_bonds_in_r2scan": {"Al": {"4": 18, "5": 10}, "O": {"2": 32, "3": 38}, "Si": {"4": 14}}, "structure_before_relaxing_made_from_the_r2scan_host": {"lattice_angstrom": [[10.926, -0.213, -0.21], [-0.213, 11.129, -0.059], [-0.21, -0.06, 11.373]], "positions_angstrom": {"Al1": [10.0, 1.47, 10.23], "Al2": [3.69, 10.87, 7.32], "Al3": [9.95, 1.62, 2.02], "Al4": [9.82, 5.96, 1.42], "Al5": [5.88, 5.99, 9.34], "Al6": [1.77, 3.12, 2.97], "Al7": [2.98, 7.51, 5.76], "Al8": [6.6, 6.09, 1.2], "Al9": [0.77, 9.32, 4.86], "Al10": [3.62, 2.87, 5.67], "Al11": [2.98, 0.71, 4.6], "Al12": [1.22, 1.07, 0.78], "Al13": [10.4, 7.32, 9.22], "Al14": [5.35, 3.77, 0.96], "Al15": [4.93, 5.33, 3.99], "Al16": [-0.33, 4.64, 10.4], "Al17": [6.81, 1.08, 1.18], "Al18": [8.68, 5.69, 7.91], "Al19": [7.74, 8.17, 2.34], "Al20": [1.74, 6.27, 3.67], "Al21": [2.37, 0.58, 9.77], "Al22": [8.44, 3.48, 0.31], "Al23": [7.26, 8.4, 8.08], "Al24": [7.61, 3.24, 8.7], "Al25": [5.52, 8.25, 11.41], "Al26": [3.51, 3.66, 9.93], "Al27": [5.66, 2.2, 3.63], "O28": [5.34, 9.38, 4.23], "O29": [8.39, 2.62, 10.13], "O30": [2.82, 9.08, 6.75], "O31": [9.15, 1.38, 6.06], "O32": [2.52, 2.31, 9.28], "O33": [1.54, 7.72, 4.74], "O34": [0.38, 2.98, 6.96], "O35": [2.25, 2.08, 1.72], "O36": [2.45, 2.41, 4.42], "O37": [8.39, 6.2, 6.28], "O38": [10.24, 5.56, 8.85], "O39": [7.21, 1.9, 4.26], "O40": [5.42, 5.12, 2.27], "O41": [2.62, 6.77, 0.73], "O42": [5.22, 10.34, 6.67], "O43": [9.47, 3.7, 5.05], "O44": [3.12, 6.6, 7.2], "O45": [8.81, 3.63, 7.47], "O46": [6.91, 8.36, 6.22], "O47": [1.99, 10.75, 8.23], "O48": [2.98, 0.13, 0.08], "O49": [5.92, 7.44, 8.49], "O50": [1.88, 10.49, 4.3], "O51": [1.28, 4.69, 0.01], "O52": [6.09, 6.08, 5.01], "O53": [2.08, 4.69, 8.91], "O54": [3.59, 1.15, 6.25], "O55": [0.25, 9.55, 6.5], "O56": [8.29, 6.78, 1.36], "O57": [5.67, 6.51, 10.99], "O58": [0.54, 6.9, 2.2], "O59": [9.47, 4.91, 2.76], "O60": [1.68, 9.13, 0.89], "O61": [0.85, 8.37, 8.78], "O62": [3.99, 8.98, 11.11], "O63": [0.04, 0.26, 2.01], "O64": [6.2, 10.88, 2.12], "O65": [6.89, 9.19, 10.92], "O66": [9.0, 0.02, 10.45], "O67": [-0.01, 2.99, 3.23], "O68": [3.73, 9.89, 2.17], "O69": [4.34, 0.44, 9.05], "O70": [3.47, 6.31, 4.38], "O71": [5.65, 2.29, 1.85], "O72": [9.34, 0.54, 3.49], "O73": [4.63, 0.71, 3.82], "O74": [8.29, 2.04, 1.42], "O75": [6.45, 0.58, 10.73], "O76": [9.64, 4.75, 0.12], "O77": [10.66, 2.08, 0.48], "O78": [7.29, 4.99, 8.88], "O79": [7.94, 7.64, 3.97], "O80": [6.95, 4.37, 0.49], "O81": [-0.22, 7.35, 11.19], "O82": [8.76, 7.52, 8.55], "O83": [-0.18, 3.1, 9.56], "O84": [0.68, 0.74, 10.4], "O85": [4.88, 2.62, 10.56], "O86": [8.56, 9.61, 1.85], "O87": [3.31, 4.0, 6.83], "O88": [7.45, 10.6, 5.13], "O89": [3.81, 4.4, 0.23], "O90": [4.84, 3.52, 4.49], "O91": [6.32, 2.11, 8.43], "O92": [10.36, 9.16, 3.6], "O93": [4.47, 4.92, 8.95], "O94": [2.35, 4.79, 2.47], "O95": [0.8, 5.05, 4.48], "O96": [7.27, 10.08, 8.53], "O97": [6.11, 7.85, 1.74], "Si98": [10.36, 4.15, 3.81], "Si99": [7.41, 10.44, 10.08], "Si100": [6.18, 9.73, 5.6], "Si101": [4.96, 10.42, 3.03], "Si102": [5.49, 1.43, 9.61], "Si103": [7.39, 6.96, 5.29], "Si104": [1.37, 9.35, 7.61], "Si105": [8.31, 0.87, 4.78], "Si106": [9.75, 2.86, 6.38], "Si107": [3.23, 5.19, 7.86], "Si108": [9.76, 10.24, 2.66], "Si109": [2.5, 5.15, 0.87], "Si110": [3.16, 9.81, 0.66], "Si111": [1.21, 7.61, 0.85], "Cr112": [1.18, 3.18, 8.48]}}, "gap_in_hse06_ev": 5.76, "gap_in_r2scan_ev": 4.61, "levels": [{"charges": "+2/+1", "above_valence_edge_in_hse06_ev": 0.1, "below_conduction_edge_in_hse06_ev": 5.66, "above_valence_edge_in_r2scan_ev": -0.28}, {"charges": "+1/0", "above_valence_edge_in_hse06_ev": 1.19, "below_conduction_edge_in_hse06_ev": 4.57, "above_valence_edge_in_r2scan_ev": 0.75}, {"charges": "0/−1", "above_valence_edge_in_hse06_ev": 3.89, "below_conduction_edge_in_hse06_ev": 1.87, "above_valence_edge_in_r2scan_ev": 3.29}], "vertical_levels": [{"from_charge": "+2", "to_charge": "+1", "above_valence_edge_in_hse06_ev": 1.53, "below_conduction_edge_in_hse06_ev": 4.22}, {"from_charge": "+1", "to_charge": "0", "above_valence_edge_in_hse06_ev": 2.9, "below_conduction_edge_in_hse06_ev": 2.86}, {"from_charge": "0", "to_charge": "+1", "above_valence_edge_in_hse06_ev": -0.23, "below_conduction_edge_in_hse06_ev": 5.99, "notes_on_hse06": ["Here it lies within the valence band."]}, {"from_charge": "0", "to_charge": "−1", "above_valence_edge_in_hse06_ev": 5.62, "below_conduction_edge_in_hse06_ev": 0.14}, {"from_charge": "−1", "to_charge": "0", "above_valence_edge_in_hse06_ev": 2.02, "below_conduction_edge_in_hse06_ev": 3.74}], "u_by_charge_in_hse06_ev": {"+1": 1.09, "0": 2.7}, "states_in_hse06": [{"charge": "+2", "unpaired_electrons": 1, "carriers": "on or beside the defect", "lowest_of_the_charges_tried_at_fermi_levels": "below 0.10 eV", "formation_energy_in_r2scan_ev": 2.36, "correction_included_in_hse06_ev": 1.1, "bonds_of_the_added_Cr": "O at 1.63, O at 1.68, O at 1.70, O at 1.77 Å", "atoms_with_most_spin": [{"atom": "Cr112", "spin": 1.03}], "other_minima": [{"uncorrected_energy_over_this_in_hse06_ev": -0.12, "unpaired_electrons": 3, "carriers": "some trapped elsewhere in the film"}], "unpaired_electrons_tried_in_either_method": [1, 3], "starts": {"HSE06": 2, "r²SCAN": 17}, "largest_force_ev_per_angstrom": 0.047, "relaxed_positions_of_atoms_that_moved_over_0.15_angstrom": {"Al4": [9.8, 5.9, 1.64], "Al13": [10.4, 7.42, 9.09], "Al14": [5.55, 3.81, 1.13], "Al16": [-0.13, 5.14, 10.5], "Al18": [8.5, 5.93, 8.02], "Al22": [8.61, 3.48, 0.34], "Al26": [3.55, 3.67, 10.21], "O31": [9.28, 1.14, 5.95], "O32": [2.45, 2.53, 9.33], "O34": [0.38, 2.7, 7.11], "O38": [10.07, 5.65, 8.82], "O40": [5.61, 5.14, 2.37], "O41": [2.72, 6.78, 0.91], "O43": [9.63, 3.61, 5.18], "O44": [3.3, 6.59, 7.08], "O45": [8.81, 3.26, 7.54], "O47": [1.93, 10.83, 8.1], "O48": [2.81, 0.09, -0.02], "O51": [1.74, 4.73, -0.33], "O53": [1.63, 4.93, 8.34], "O59": [9.42, 4.85, 2.93], "O76": [9.86, 4.77, 0.26], "O80": [7.1, 4.38, 0.52], "O81": [0.11, 7.07, 10.95], "O82": [8.7, 7.69, 8.6], "O83": [-0.09, 3.41, 9.61], "O84": [0.63, 0.92, 10.26], "O87": [3.42, 3.9, 6.92], "O88": [7.39, 10.53, 4.99], "O89": [4.02, 4.42, 0.45], "O92": [10.45, 9.07, 3.4], "O93": [4.15, 5.01, 9.12], "Si105": [8.36, 0.74, 4.68], "Si106": [9.69, 2.62, 6.41], "Si108": [9.82, 10.19, 2.52], "Si109": [2.66, 5.17, 0.91], "Cr112": [1.1, 3.32, 8.5]}}, {"charge": "+1", "unpaired_electrons": 2, "carriers": "on or beside the defect", "lowest_of_the_charges_tried_at_fermi_levels": "above 0.10 eV and below 1.19 eV", "formation_energy_in_r2scan_ev": 2.08, "correction_included_in_hse06_ev": 0.35, "bonds_of_the_added_Cr": "O at 1.72, O at 1.73, O at 1.82, O at 1.87, O at 2.41 Å", "atoms_with_most_spin": [{"atom": "Cr112", "spin": 1.95}], "unpaired_electrons_tried_in_either_method": [0, 2], "starts": {"HSE06": 1, "r²SCAN": 12}, "largest_force_ev_per_angstrom": 0.022, "relaxed_positions_of_atoms_that_moved_over_0.15_angstrom": {"O87": [3.02, 3.87, 6.95]}}, {"charge": "0", "unpaired_electrons": 3, "carriers": "on or beside the defect", "lowest_of_the_charges_tried_at_fermi_levels": "above 1.19 eV and below 3.89 eV", "formation_energy_in_r2scan_ev": 2.83, "bonds_of_the_added_Cr": "O at 1.81, O at 1.89, O at 1.93, O at 1.96, O at 2.19 Å", "atoms_with_most_spin": [{"atom": "Cr112", "spin": 2.82}], "unpaired_electrons_tried_in_either_method": [1, 3], "starts": {"HSE06": 1, "r²SCAN": 10}, "largest_force_ev_per_angstrom": 0.039, "relaxed_positions_of_atoms_that_moved_over_0.15_angstrom": {"Al4": [9.86, 5.97, 1.25], "O34": [0.26, 3.06, 6.76], "O43": [9.32, 3.76, 4.91], "O44": [3.21, 6.47, 7.13], "O53": [2.17, 4.74, 9.08], "O59": [9.51, 4.86, 2.56], "O76": [9.64, 4.76, -0.04], "O83": [-0.13, 3.04, 9.41], "O87": [3.0, 3.85, 6.98], "Si106": [9.62, 2.94, 6.26], "Cr112": [1.32, 3.2, 8.22]}}, {"charge": "−1", "unpaired_electrons": 4, "carriers": "on or beside the defect", "lowest_of_the_charges_tried_at_fermi_levels": "above 3.89 eV", "formation_energy_in_r2scan_ev": 6.12, "correction_included_in_hse06_ev": 0.19, "bonds_of_the_added_Cr": "O at 1.90, O at 1.97, O at 2.02, O at 2.21, O at 2.41 Å", "atoms_with_most_spin": [{"atom": "Cr112", "spin": 3.7}], "unpaired_electrons_tried_in_either_method": [0, 2, 4], "starts": {"HSE06": 1, "r²SCAN": 15}, "largest_force_ev_per_angstrom": 0.017, "relaxed_positions_of_atoms_that_moved_over_0.15_angstrom": {"Al2": [3.76, 11.04, 7.4], "Al4": [9.89, 5.94, 1.09], "Al16": [-0.16, 4.55, 10.16], "O30": [2.75, 8.92, 6.77], "O31": [9.05, 1.54, 5.99], "O32": [2.61, 2.31, 9.48], "O34": [0.21, 3.34, 6.57], "O38": [10.34, 5.59, 8.72], "O43": [9.15, 3.82, 4.77], "O44": [3.23, 6.43, 7.1], "O45": [8.71, 3.77, 7.36], "O53": [2.23, 4.87, 9.21], "O59": [9.51, 4.66, 2.27], "O76": [9.66, 4.79, -0.24], "O83": [-0.2, 2.98, 9.38], "O85": [5.0, 2.71, 10.61], "O87": [3.01, 3.83, 7.03], "O92": [10.33, 9.25, 3.74], "O93": [4.6, 4.83, 8.88], "O95": [0.54, 5.16, 4.34], "Si98": [10.21, 4.14, 3.61], "Si106": [9.59, 3.08, 6.17], "Cr112": [1.29, 2.96, 8.09]}}], "notes_on_the_results": {"warnings": ["HSE06 often shares a hole between two O in silica, as at five of our six sites of Al there, where spin resonance finds it on one."]}}